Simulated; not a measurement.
{"formula": "Bi6HfO8(PO4)2", "space_group": "C2", "property": "point defect", "of": {"defect": "interstitial Bi"}, "method": {"name": "HSE06 supercell at one k-point, with the atoms held where r²SCAN left them after a search in PBEsol, and corrected for its size", "program": "VASP 6.6.1, with our DFT code for the band gap and the permittivities, and pydefect 0.10.1 for the correction"}, "notes": ["Charges from +3 to −1 were calculated, in a supercell of 75 atoms whose images lie 11.3 Å apart. There, at one mean-value k-point, away from Γ, VASP relaxed 19 defect structures with PBEsol, and then, with r²SCAN, the best at each charge that the defect held. A relaxation stops, often at its first step in the second functional, once it is predicted to gain under 4 meV more in the first or 8 meV in the second, and that gain is counted. One that runs out of steps may have up to 50 meV left. The size correction (after Kumagai and Oba) uses a static permittivity of 19 to 47 by axis.", "Each charge's spin was chosen at a k-point that splits degenerate levels, and in PBEsol unless another came close there, so a higher one may be the true one. Only its likeliest places were calculated, so a lower one may have been missed. Only the nearest neighbours are listed, so longer bonds may be left out.", "The remaining notes are on the crystal's structure and ground state.", "With spin–orbit coupling a gap in r²SCAN is usually too narrow, so it needn't be nearer the real one than the gap without."], "caution": "Some of these results are doubtful; see the notes after them.", "structure": {"cell": {"a": 15.581, "b": 5.458, "c": 11.429, "beta": 132.78}, "sites": [["Bi", "4c", 0.0089, 0, 0.3503], ["Bi", "4c", 0.1654, 0.4974, 0.6786], ["Bi", "4c", 0.1799, 0.5556, 0.0174], ["Hf", "2a", 0, 0.9827, 0], ["P", "4c", 0.1326, 0.4794, 0.2774], ["O", "2b", 0, 0.2493, 0.5], ["O", "2b", 0, 0.7638, 0.5], ["O", "4c", 0.0507, 0.6972, 0.166], ["O", "4c", 0.0683, 0.2427, 0.172], ["O", "4c", 0.1383, 0.4644, 0.4144], ["O", "4c", 0.1465, 0.7367, 0.8189], ["O", "4c", 0.1474, 0.2304, 0.8142], ["O", "4c", 0.1529, 0.9294, 0.058], ["O", "4c", 0.2486, 0.5017, 0.318]], "relaxed_in": "r²SCAN", "starting_structure": "a guess, made by putting other elements into another crystal's structure, and relaxing or resizing it with learned potentials"}, "values": {"host_band_gap_eV": 4.11, "stable_charges": null, "transition_levels": [{"charges": "+3/+2", "above_valence_band_eV": 2.61, "below_conduction_band_eV": 1.51}, {"charges": "+2/+1", "above_valence_band_eV": 2.81, "below_conduction_band_eV": 1.31}, {"charges": "+1/-1", "above_valence_band_eV": 3.09, "below_conduction_band_eV": 1.03}]}, "ground_state": {"method": "r²SCAN", "program": "our DFT code", "energy_above_hull_meV_per_atom": 0, "magnetic_order": "none"}, "notes_on_the_results": {"notes": ["VASP then ran HSE06 on five of the defect's structures and on the perfect cell, with the atoms held. Those are the states that were stable in r²SCAN or might become so, and the hybrid hasn't tested any other charge. The valence-band top is the perfect cell's highest level, moved by r²SCAN's step from its k-point to the true top, and the gap of 4.1 eV is HSE06's by our DFT code. These values leave out spin–orbit coupling, which narrows the ground state's gap by 0.35 eV.", "The study in r²SCAN has these doubts. A separate search, for the crystal's doping limits, found this defect lower, with a formation energy at the valence-band top of −5.03 eV at a charge of +5. So which charges are stable isn't settled, nor is any level or energy that this undercuts. The hybrid ran only on its structures, so a level beside a charge of +5 isn't settled here either.", "As the Fermi level rises through the gap, the defect's charge seems to go from +3 to +2, then +1, then −1. (+3/+2) lies 2.61 eV above the valence-band top and 1.51 eV below the conduction-band bottom. (+2/+1) lies 2.81 eV above the valence-band top and 1.31 eV below the conduction-band bottom. (+1/−1) lies 3.09 eV above the valence-band top and 1.03 eV below the conduction-band bottom. It takes more than one electron at once (negative U), and there the charge 0 lies 0.30 eV higher.", "Counting from the valence-band top, the study from r²SCAN's energies, in the same gap, has (+3/+2) at 2.57 eV; (+2/+1) at 2.83 eV; (+1/−1) at 3.06 eV.", "At a charge of +3, it has 6 O at 2.26 to 2.72 Å. At a charge of +2, with one unpaired electron and 49% of the atoms' spin on one Bi, it has 6 O at 2.22 to 2.67 Å. At a charge of +1, it has 4 O at 2.20 to 2.66 Å. At a charge of −1, it has 2 O at 2.32 to 2.40 Å, and 2 O atoms have moved 1.3 to 1.7 Å away from it.", "At a charge of −1 at least one starting structure didn't settle, or rearranged the whole cell, and is left out. The search stops at a charge of +3, though the defect has more electrons to lose. So a level may be missing where the Fermi level is low.", "The charge +2 is stable by only 0.10 eV, which is within this method's error, so it may not be stable at all. In such a compound of Bi, HSE06's gap may be too wide as well as too narrow, and the levels' depths err with it.", "The remaining notes are on the crystal's structure and ground state.", "Without spin–orbit coupling, a wide gap in r²SCAN of an oxide of Bi is typically within about 10% of the measured edge of absorption."], "on_the_method": {"known_error": "This sort of defect wasn't checked systematically, but donors' levels deeper than 0.1 eV were 0.3 eV from measured ones on average, and anion vacancies' 0.5 eV."}}, "run_times": {"this_property": ["Our DFT code, r²SCAN single point (25 atoms, 24 k-points): 18 s on 4 vCPUs (AMD EPYC).", "Our DFT code, HSE06 single point with band energies (25 atoms, 24 k-points, bands at 1 k-point): 2.7 min on 16 vCPUs (AMD EPYC).", "Our DFT code, r²SCAN single point with band energies (25 atoms, 72 k-points, bands at 4 k-points): 15 s on 16 vCPUs (AMD EPYC).", "Our DFT code, r²SCAN DFPT Γ-point phonons, permittivity and Born charges with their ground state (25 atoms, 24 k-points, further k-points of its own for the field's response): 1.8 min on 16 vCPUs (AMD EPYC).", "Our DFT code, r²SCAN DFPT Γ-point phonons with their ground state (25 atoms, 120 k-points): 4.3 min on 16 vCPUs (AMD EPYC).", "pydefect, finite-size charge corrections, 26 runs: 2 to 4 s each on 4 vCPUs, summing to 63 s.", "Its runs, timed or not, include those on the perfect crystal, and the semilocal search for the defect's structures."]}}